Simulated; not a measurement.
{"formula": "CuInIBr3", "space_group": "P1", "property": "refractive index and optical absorption", "method": {"name": "r²SCAN+rVV10 by independent particles, moved to HSE06's gap, without excitons, local fields, phonons or spin–orbit coupling", "program": "dft", "known_error": "In our tests on 54 crystals with direct gaps over 1.2 eV, it missed the refractive index measured below the gap by 3% on average, while Abbe numbers were about a quarter too high, and absorption near the edge was often only half the measured."}, "notes": ["If p, d or f levels of I form a band edge, spin–orbit coupling mixes them, which can brighten a weak or forbidden transition, though not one that parity forbids, and can shrink the spread between polarisations.", "The onsets share the error of HSE06's gap. In our tests on 80 compounds of Cu or Ag, HSE06 missed the measured gap by 0.35 eV on average, and was usually too narrow.", "The remaining notes are on the crystal's structure and ground state.", "r²SCAN binds monovalent Cu in halides too weakly against divalent Cu and the metal, by 0.3 to 0.5 eV for each Cu atom in our tests against measurement. So it makes the real CuCl, CuBr and CuI unstable, and halides with less Cu too stable.", "r²SCAN+rVV10 puts Cu's and Ag's filled d levels too high, so such a compound's gap is typically 1 to 2 eV too narrow, and can close."], "caution": "Some of these results are doubtful; see the notes after them.", "structure": {"cell": {"a": 5.758, "b": 5.817, "c": 6.942, "alpha": 66.6, "beta": 65.55, "gamma": 89.65}, "sites": [["Cu", "1a", 0, 0, 0], ["In", "1a", 0.7436, 0.2411, 0.5061], ["I", "1a", 0.1567, 0.6352, 0.2414], ["Br", "1a", 0.3556, 0.3692, 0.7655], ["Br", "1a", 0.617, 0.116, 0.245], ["Br", "1a", 0.871, 0.8623, 0.7626]], "relaxed_in": "r²SCAN+rVV10", "starting_structure": "a calculated one from the Open Quantum Materials Database"}, "values": {"refractive_index_at_long_wavelengths": 2.03, "electronic_permittivity": 4.14, "refractive_index_at_589_nm": 2.14, "refractive_index_at_589_nm_by_polarisation": {"at 38° from b": 2.1, "at 26° from c": 2.13, "at 64° from b": 2.2}, "birefringence_at_long_wavelengths": 0.076, "birefringence_at_589_nm": 0.106, "abbe_number": null, "onset_of_direct_absorption_at_1_per_μm_eV": 2.62, "onset_above_band_gap_eV": 0.07, "onset_of_direct_absorption_at_10_per_μm_eV": 3.23, "direct_absorption_at_589_nm_per_μm": 0, "efficiency_of_an_ideal_solar_cell_0.5_μm_thick_by_direct_absorption_percent": 10.1}, "ground_state": {"method": "r²SCAN+rVV10", "program": "dft", "energy_above_hull_meV_per_atom": 61, "magnetic_order": "none"}, "notes_on_the_results": {"notes": ["Every transition is moved up by 1.09 eV, which makes the least direct gap 2.55 eV, as in HSE06. That is also its band gap.", "The transition across r²SCAN+rVV10's least direct gap, at Γ, is weak: its Kane energy 2|p|²/m is 0.44 eV, as a mean over polarisations. The first transition at that point whose mean Kane energy is 1 eV or more lies 2.15 eV higher.", "Some polarisation reaches 1 per μm at 2.57 eV, and at 2.67 eV all of them do, a spread of 0.10 eV. The first polarisation lies at 48° from b and the last at 46° from b, 89° apart.", "Up to 10 eV, the mean ε₂, smoothed by 0.1 eV, has peaks of 2.1 at 3.4 eV, 4.2 at 5.7 eV and 6.8 at 8.8 eV.", "The mean index rises by 0.1511 from 656 to 486 nm, for an Abbe number of 7.6, which doesn't count, since the crystal absorbs at or near those wavelengths.", "Sunlight (AM1.5G) offers 5.6 mA/cm² above the band gap of 2.55 eV, of which a film 500 nm thick on a mirror, with no reflection at its front, absorbs 4.9. With only the radiative loss of a perfect absorber with that gap, a film's efficiency would be 10.1%.", "Spin–orbit coupling, which is left out, narrows the least direct gap by 0.11 eV, and may move the onsets by as much."]}, "run_times": {"this_property": ["HSE06 single point with band energies (6 atoms, 100 k-points, bands at 7 k-points): 17 s on 16 vCPUs (AMD EPYC).", "r²SCAN+rVV10 single point with independent-particle optics (6 atoms, 100 k-points, 69 bands, k·p interpolation between the k-points): 1.7 min on 4 vCPUs (Intel Xeon).", "r²SCAN+rVV10 single point with independent-particle optics (6 atoms, 100 k-points, 1 k-point for the optics, 11 empty bands): 34 s on 4 vCPUs (AMD EPYC).", "Together these used 14 vCPU-minutes."]}}